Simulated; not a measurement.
{"formula": "Sc2Cd2C", "space_group": "R-3m", "property": "plasma frequency and Fermi velocity", "method": {"name": "r²SCAN", "program": "The DFT code and BoltzTraP2 26.3.1", "known_error": "In our tests on 28 metals, its plasma frequencies missed the measured ones by 13% in the median and were mostly too high, most of all in the magnets Fe and FeSn, at 1.7 and 2.6 times the measured."}, "notes": ["BoltzTraP2 interpolated the bands from 256 irreducible k-points. The sums over the Fermi surface are at 300 K, without spin–orbit coupling. The plasma frequency is Drude's, unscreened. All electrons are taken to have one mean free path λ, which isn't calculated. Correlations that make electrons heavier are left out."], "structure": {"cell": {"a": 3.301, "c": 30.186}, "sites": [["Sc", "6c", 0, 0, 0.374], ["Cd", "6c", 0, 0, 0.1262], ["C", "3a", 0, 0, 0]], "relaxed_in": "r²SCAN", "starting_structure": "a calculated one from the Alexandria database"}, "values": {"plasma_frequency_eV": 4.14, "rms_fermi_velocity_1e5_m_per_s": 4.84, "resistivity_times_mean_free_path_1e-16_ohm_m2": 15.1, "lowest_plasma_frequency_eV": 3.38, "highest_plasma_frequency_eV": 4.47, "resistivity_times_mean_free_path_along_best_axis_1e-16_ohm_m2": 13.6, "resistivity_times_mean_free_path_along_worst_axis_1e-16_ohm_m2": 19.0}, "ground_state": {"method": "r²SCAN", "program": "dft", "energy_above_hull_meV_per_atom": 5, "magnetic_order": "none"}, "notes_on_the_results": {"notes": ["The plasma frequency is 4.47 eV in the ab plane and 3.38 along c, with a root mean square of 4.14. On their own k-mesh, these sums have 0.53 states per eV and atom at the Fermi level.", "The resistivity times λ is 13.6 × 10⁻¹⁶ Ω m² in the ab plane and 19.0 along c, with a harmonic mean of 15.1."]}, "run_times": {"this_property": ["r²SCAN single point with band energies, 3 runs (5 atoms, 578 k-points): from 6 s (bands at 88 k-points) to 12 s (bands at 320 k-points) on 4 vCPUs (AMD EPYC), summing to 26 s.", "BoltzTraP2, band interpolation and Boltzmann transport, 2 runs (5 atoms): 10 s (3 bands, 88 irreducible k-points) and 10 s (4 bands, 256 irreducible k-points) on 4 vCPUs (AMD EPYC).", "Together these used 3.1 vCPU-minutes."]}}